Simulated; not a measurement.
{"formula": "LaTi4S8", "space_group": "R-3m", "property": "magnetic moments under pressure", "method": {"name": "r²SCAN, from cells of slightly less and more volume with the shape and atoms relaxed, at 0 K", "program": "dft", "known_error": "In our tests of r²SCAN on three strongly magnetic metals, the net moment's fall with pressure was within 12% of the measured one in two of them, but three times too small in YFe₂, and in 29 crystals whose d ln m/d ln V was 1 or more, another meta-GGA found no magnetic order in half, and typically differed by a factor of two in the rest."}, "caution": "The crystal's structure or ground state is in some doubt; see the notes after the results.", "values": {"log_moment_slope_with_log_volume": null, "hydrostatic_bulk_modulus_GPa": 58.6}, "structure": {"cell": {"a": 6.908, "c": 20.499}, "sites": [["La", "3a", 0, 0, 0], ["Ti", "3b", 0, 0, 0.5], ["Ti", "9d", 0.5, 0, 0.5], ["S", "6c", 0, 0, 0.2346], ["S", "18h", 0.1635, 0.8365, 0.5702]], "relaxed_in": "r²SCAN", "starting_structure": "a calculated one from the Alexandria database"}, "ground_state": {"method": "r²SCAN", "program": "dft", "energy_above_hull_meV_per_atom": 13, "magnetic_order": "ferromagnetic", "kind_of_order_is_decided_in_this_method": false}, "notes_on_the_results": {"notes": ["With 2% less and more volume (steps of 0.02 in ln V), and the shape and atoms relaxed, in the same magnetic order, the pressure changes by +1.22 and −1.12 GPa, which is a bulk modulus of 58.6 GPa. Each 1% of volume changes a by 0.26% and c by 0.47%.", "The moments are too weak for a slope, at 0.023 μB per atom. From the squeezed cell to the stretched one, the integral of the spin density's size is 0.000, 0.023 and 0.033 μB per atom.", "The remaining notes are on the crystal's structure and ground state.", "The magnetic order is undecided, since the lowest states are too close to rank with confidence. DFT often gives a metal weak moments that the real one lacks, so this one's may not be real."]}, "run_times": {"this_property": ["r²SCAN relaxation in a fixed cell, 6 runs (13 atoms, 7×7×7 k-mesh, spin-polarised): from 16 s (1 step) to 36 s (4 steps) on 16 vCPUs (AMD EPYC), summing to 2.4 min."]}}